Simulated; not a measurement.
{"formula": "Gd3ReO7", "space_group": "Cmcm", "property": "magnetic ground state among collinear orders", "method": {"name": "r²SCAN", "program": "dft", "known_error": "On compounds whose moments are Gd's in our tests, it told rightly whether a magnet has a net moment or is an antiferromagnet in 74 of 88, and gave a net moment to 14 of the 68 antiferromagnets. Its competing phases and elements may have used one too. Put on one zero, their energies agreed within 0.13 meV per atom in nine of ten, but about one magnetic run in fifty ended in another state."}, "notes": ["The moments are spins alone, and a site's is that within a sphere whose radius is about 0.4 of its atom's shortest bond. That holds only a third to three quarters of a 4d or 5d ion's spin.", "A label such as Gd1 counts that element's sites, in the structure's order.", "The values with spin–orbit coupling rest on a further run, with no atom moved and the spins started along c. All the others leave it out.", "The magnetic orders were compared without spin–orbit coupling, which is strong on Re, and can change which is lowest."], "caution": "Some of these results are doubtful; see the notes after them.", "structure": {"cell": {"a": 10.603, "b": 7.307, "c": 7.51}, "sites": [["Gd", "4a", 0, 0, 0], ["Gd", "8g", 0.2237, 0.2976, 0.25], ["Re", "4b", 0, 0.5, 0], ["O", "4c", 0, 0.4163, 0.25], ["O", "8g", 0.1318, 0.0223, 0.25], ["O", "16h", 0.1276, 0.3118, 0.5376]], "relaxed_in": "r²SCAN", "starting_structure": "a measured one from the Crystallography Open Database"}, "values": {"magnetic_order": "antiferromagnetic", "kind_of_order_is_decided_in_this_method": false, "net_moment_μB_per_formula_unit": 0.0, "site_moments_μB": {"Gd1": [6.87, -6.87], "Gd2": [6.83, -6.83], "Re": [0.83, -0.83], "O3": [0.04, -0.04]}, "with_spin_orbit": {"sizes_of_spin_moments_μB": {"Gd": 6.81, "Re": 0.79}, "net_spin_moment_μB_per_formula_unit": 0.05}, "without_it_on_the_same_k_points": {"sizes_of_spin_moments_μB": {"Gd": 6.84, "Re": 0.83}, "net_spin_moment_μB_per_formula_unit": 0.0}, "list_of_orders": [{"order": "the ground state's order (spins opposed in all of the Re–Re pairs at 3.75 Å, none at 6.44 Å, half of the Gd1–Gd2 pairs at 3.73 Å, half of the Gd2–Re pairs at 3.37 Å and all of the Gd1–Re pairs at 3.65 Å)", "energy_meV_per_magnetic_atom": -19.5}, {"order": "spins opposed in all of the Re–Re pairs at 3.75 Å, none at 6.44 Å, half of the Gd1–Gd2 pairs at 3.73 Å, half of the Gd2–Re pairs at 3.37 Å and none of the Gd1–Re pairs at 3.65 Å", "energy_meV_per_magnetic_atom": -18.8}, {"order": "spins opposed in none of the Re–Re pairs at 3.75 Å, none at 6.44 Å, all of the Gd1–Gd2 pairs at 3.73 Å, all of the Gd2–Re pairs at 3.37 Å and none of the Gd1–Re pairs at 3.65 Å", "energy_meV_per_magnetic_atom": -2.4}, {"order": "parallel spins", "energy_meV_per_magnetic_atom": 0}, {"order": "Gd opposed to Re (spins opposed in none of the Re–Re pairs at 3.75 Å, none at 6.44 Å, none of the Gd1–Gd2 pairs at 3.73 Å, all of the Gd2–Re pairs at 3.37 Å and all of the Gd1–Re pairs at 3.65 Å)", "energy_meV_per_magnetic_atom": 0.8}]}, "ground_state": {"method": "r²SCAN", "program": "dft", "energy_above_hull_meV_per_atom": 30}, "notes_on_the_results": {"notes": ["By their coarse meshes of k-points, the list's energies can be several meV off.", "The magnetic order is undecided, since the lowest states are too close to rank with confidence. One of them has a net moment of 7.0 μB per formula unit, and the values are for another. Re spins are opposed in all of the Re–Re pairs at 3.75 Å. Gd spins are opposed in all of the Gd2–Gd2 pairs at 3.70 Å and in half of the Gd1–Gd2 pairs at 3.73 Å. The pairs of Re spins that O bridges at over 140° are Re–O–Re at 3.75 Å (144°), all opposed.", "This is the lowest state found from 55 collinear starts. The list's distances and energies, per Gd or Re atom, are from rougher runs with fewer k-points, on one structure close to the final one. With the two compared states relaxed and with the full k-points, this state lies 16.9 meV per Gd or Re atom below parallel spins. The gap depends on the order: in r²SCAN and on the same k-points, another state, with a net moment of 7.0 μB per formula unit, has a gap that is 0.06 eV narrower. The list leaves out further states, from −0.9 up. In the list, the states at −2.4, 0 and +0.8 are metals.", "Without a U, the gap in r²SCAN of a compound with moments on an open d shell can be several times too narrow."]}}